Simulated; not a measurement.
{"formula": "Hf2Si", "space_group": "Pnma", "property": "electric field gradients and quadrupole couplings", "method": {"name": "r²SCAN", "program": "dft", "known_error": "In our tests on 74 crystals, 83 quadrupole couplings of various elements lay typically 10% from the measured ones, and within 25% four times in five, though small ones can be far off."}, "notes": ["The gradients are for atoms at rest. Vzz is the tensor's principal value of largest size. A coupling is the size of eQVzz/h, for the isotope's tabulated quadrupole moment Q (Stone, IAEA, INDC(NDS)-0833, 2021). A site's number counts its element's sites in the structure's order.", "Spin–orbit coupling is left out, which can move the gradients at and beside Hf. In our tests it moved some heavy elements' by next to nothing, and Bi's in Bi₂Se₃ by over half."], "caution": "Some of these results are doubtful; see the notes after them.", "structure": {"cell": {"a": 5.86, "b": 4.376, "c": 8.66}, "sites": [["Hf", "4c", 0.0856, 0.25, 0.1974], ["Hf", "4c", 0.156, 0.25, 0.545], ["Si", "4c", 0.1968, 0.25, 0.8673]], "relaxed_in": "r²SCAN", "starting_structure": "a guess, made by putting other elements into a known structure and scaling its cell"}, "values": {"sites": {"Hf1": {"Vzz_1e21_V_per_m2": -12.4, "asymmetry": 0.08, "Vzz_axis": "towards a neighbouring Hf", "isotope": "177Hf", "quadrupole_coupling_size_MHz": 1013, "highest_NQR_line_MHz": 217}, "Hf2": {"Vzz_1e21_V_per_m2": 14.6, "asymmetry": 0.06, "Vzz_axis": "at 32° to its shortest bond (to Si)", "isotope": "177Hf", "quadrupole_coupling_size_MHz": 1193, "highest_NQR_line_MHz": 256}, "Si": {"Vzz_1e21_V_per_m2": 2.43, "asymmetry": 0.08}}}, "ground_state": {"method": "r²SCAN", "program": "dft", "energy_above_hull_meV_per_atom": 268, "magnetic_order": "none"}, "notes_on_the_results": {"notes": ["At Si, a coarser mesh of k-points may change the gradient by up to a quarter, or by 0.04 × 10²¹ V/m² where it is small.", "The remaining notes are on the crystal's structure and ground state.", "Started from a learned potential's guess instead, DFT relaxes the crystal into another form, with space group Pnma and 18.97 Å³ per atom, which is 104 meV per atom lower.", "The crystal lies 268 meV per atom above another structure of this formula, one from the Materials Project in space group I4/mcm."]}, "run_times": {"this_property": ["r²SCAN single point with electric field gradients (12 atoms, 864 k-points): 21 s on 16 vCPUs (AMD EPYC).", "r²SCAN single point with electric field gradients (12 atoms, 384 k-points): 36 s on 4 vCPUs (AMD EPYC).", "Together these used 8.0 vCPU-minutes."]}}